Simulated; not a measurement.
{"material": "amorphous SiO₂/largely crystalline HfO₂ with an oxide layer of 50% Cs and 50% Sc", "family": "dipole layers between amorphous silica and largely crystalline hafnia", "design": {"dopant": "Cs", "codopant": "Sc", "share": 50}, "added_cations_1e14_per_cm2": {"Cs": 3.63, "Sc": 3.63}, "method": "Learned potentials made this structure. NEP89 quenched the two films, and PET-MAD relaxed them, and then, with every mass set to 25 u, melted the middle of the stack at 5000 K, held it at 3200 K for 4.5 ps, cooled it to 1400 K in 9 ps and then to 100 K, and relaxed it. r²SCAN at 500 eV (PAW, Γ point, dipole correction) then relaxed it for up to 12 steps, towards 0.12 eV/Å. Atoms tagged 0 stayed where the potentials put them, and those tagged 2 moved as one body. The undoped stacks' and crystalline oxides' values were calculated beforehand in the DFT code, with the same PAW files. A threshold shift is the vacuum step of a blank, which is the same stack with a layer of HfO₂, less this stack's.", "check_against_measurements": "This method missed its check: for six elements, differences between mean shifts were 0.32 V off, where 0.25 was allowed and predicting no change gives 0.44. That supports a large change's direction, and not its size. The other quantities are unchecked. No measured shift was compared for Cs. Measured with Sc alone, in other stacks: −0.05 V for a whole film of its oxide, with fixed charge taken out (Adachi et al., ECS Transactions 11(4), 157, 2007).", "limits": "There is no silicon channel, gate metal or fixed charge, and the layer was put at the interface by hand. The potentials have no explicit long-range electrostatics. PET-MAD's energies favour large dipoles more than r²SCAN's do, so it probably exaggerates differences between layers. The slab's free faces can set its gap. The melt's height is fixed by an assumed volume for each oxide, which the added thickness mostly repeats.", "note": "This is one small glass. Its step scatters from glass to glass by 0.6 to 1.2 V, depending on the layer, so only the mean of many is a prediction. A state's shares are as the DFT code divides it among the atoms, and another division would give other shares.", "zero_of_the_shifts": "The blank only adds HfO₂ to HfO₂, which should shift nothing, yet its vacuum step lies 0.26 ± 0.05 V from that of the stack with no layer, for an unknown cause. So the zero of these shifts is unsure by about that much, and those from the blank were mostly more negative than the measured ones.", "threshold_shift_of_all_cells_V": {"mean": -1.004, "standard_error": 0.094, "cells": 127, "mean_from_the_stack_with_no_layer": -0.738}, "r2SCAN": {"vacuum_step_hafnia_less_silica_eV": -0.282, "slab_gap_eV": 3.996, "highest_filled_state_shares": {"O": 0.93, "Si": 0.0, "Hf": 0.05, "Sc": 0.01, "Cs": 0.0}, "lowest_empty_state_shares": {"O": 0.64, "Si": 0.32, "Hf": 0.01, "Sc": 0.01, "Cs": 0.02}, "threshold_shift_V": -1.289, "largest_force_left_eV_per_angstrom": 0.081, "dopants": {"Cs": {"effective_coordination_number": 5.57, "oxygen_bond_angstrom": 3.073, "share_of_its_oxygens_on_Si": 0.64, "share_of_its_oxygens_on_Hf": 0.45}, "Sc": {"effective_coordination_number": 4.63, "oxygen_bond_angstrom": 2.046, "share_of_its_oxygens_on_Si": 0.41, "share_of_its_oxygens_on_Hf": 0.65}}, "Si_O_Si_bridges": 44, "oxygens_on_one_Si": 8, "O_O_bonds": 0}, "structure_from_the_learned_potentials": {"cell_angstrom": [10.5, 10.5, 30.0], "elements": "O Si Si O O Si Si O O Si O O O O O O Si Si O O O O O Si O O O O O Si O O Si Si Si O O O O O Si O Si O O Si O Si O O O O O O Si Si Si O Si O Si O O O O O Si Si Si O O O O O O O Hf O O Hf Hf O Hf O Hf O O Hf O O O Hf O O Hf O Hf O O Hf O O O O Hf O O O Hf Hf O O O Hf O Hf O Hf O O O Hf O Hf O Hf O O O Hf O O Hf O O Hf O Hf O O O Hf O O O O O Sc O Cs Sc O O O O Sc Cs Sc Cs Cs", "tags": "0111011010010010000011001111000001011000110100110100011000110100110110001221211212112121121222211112112222122112222121112112211212111221221121221111111111111111", "positions_angstrom": [[3.617, 1.126, 7.521], [0.709, 9.262, 10.782], [8.41, 1.195, 12.1], [6.921, 1.838, 12.514], [2.63, 7.328, 5.694], [7.037, 5.962, 11.789], [2.974, 2.713, 11.567], [6.095, 4.151, 5.931], [7.06, 7.12, 12.872], [1.507, 3.139, 6.317], [9.418, 0.23, 6.148], [2.547, 6.737, 12.205], [2.141, 4.634, 6.078], [0.182, 6.115, 6.14], [6.237, 3.011, 10.278], [10.441, 2.784, 5.984], [6.279, 2.517, 6.121], [1.749, 6.162, 6.47], [7.219, 9.412, 7.0], [8.988, 1.961, 8.071], [1.687, 9.281, 12.086], [9.812, 4.076, 14.797], [2.459, 2.173, 5.42], [8.832, 9.543, 7.1], [6.637, 4.498, 12.429], [4.239, 8.402, 11.15], [9.899, 8.177, 10.916], [2.637, 4.261, 11.167], [9.32, 8.074, 6.704], [2.61, 7.685, 8.79], [4.846, 8.746, 6.461], [6.202, 2.205, 7.72], [6.778, 5.261, 6.922], [0.138, 5.453, 14.364], [9.443, 6.507, 7.076], [0.265, 0.279, 10.266], [9.918, 6.667, 13.638], [1.699, 2.822, 7.912], [9.465, 6.393, 8.707], [7.808, 2.2, 5.67], [1.715, 5.419, 11.822], [5.869, 6.265, 10.712], [3.26, 8.761, 6.237], [0.564, 5.777, 10.741], [5.09, 1.649, 5.405], [9.194, 1.832, 6.446], [2.941, 1.836, 10.122], [3.039, 8.3, 12.403], [9.324, 9.931, 8.599], [8.462, 5.941, 11.02], [3.969, 6.852, 9.103], [2.619, 8.9, 7.715], [6.53, 4.688, 8.421], [1.665, 8.36, 9.855], [6.079, 3.076, 11.889], [3.077, 2.262, 8.548], [6.088, 8.315, 7.367], [6.265, 6.781, 6.877], [9.752, 6.591, 10.304], [2.037, 2.097, 12.672], [3.602, 1.123, 5.89], [4.521, 2.738, 12.158], [8.343, 5.433, 6.577], [1.749, 6.509, 8.078], [8.566, 10.236, 12.729], [8.378, 8.617, 14.941], [5.746, 3.326, 8.798], [9.428, 0.84, 9.341], [5.061, 7.476, 10.095], [5.972, 8.356, 9.0], [3.092, 10.142, 5.387], [4.138, 3.494, 8.648], [3.85, 3.852, 19.381], [0.297, 7.968, 22.589], [0.346, 9.719, 24.544], [7.21, 7.949, 19.013], [1.712, 9.717, 23.069], [3.555, 1.288, 19.816], [6.528, 1.04, 18.846], [6.96, 2.71, 23.088], [0.702, 7.952, 20.374], [5.549, 0.965, 22.599], [7.777, 2.761, 18.98], [1.137, 2.728, 20.787], [9.552, 4.461, 24.18], [1.202, 0.866, 18.705], [8.404, 9.715, 24.609], [8.105, 6.011, 19.142], [0.884, 5.677, 15.765], [8.072, 4.46, 22.801], [6.879, 6.166, 20.987], [6.96, 6.211, 23.087], [3.147, 9.715, 24.604], [8.406, 6.215, 24.609], [1.711, 2.716, 23.067], [6.802, 9.81, 20.967], [5.709, 7.884, 20.466], [0.978, 4.452, 18.688], [8.876, 1.294, 19.921], [6.964, 9.712, 23.083], [1.613, 9.807, 20.966], [4.592, 9.441, 19.804], [5.59, 2.711, 24.56], [5.545, 4.46, 22.601], [1.71, 6.217, 23.069], [2.826, 7.968, 22.785], [0.027, 1.125, 15.018], [8.075, 7.962, 22.796], [9.55, 7.963, 24.179], [5.29, 4.643, 20.346], [9.044, 5.629, 17.491], [5.546, 7.956, 22.601], [8.405, 2.71, 24.613], [9.552, 0.964, 24.178], [5.591, 6.209, 24.56], [2.841, 9.988, 18.966], [0.295, 4.466, 22.588], [5.368, 0.913, 20.457], [8.929, 2.887, 17.42], [9.755, 6.558, 20.108], [0.348, 2.716, 24.545], [0.248, 4.7, 20.488], [8.878, 4.15, 20.017], [4.293, 4.464, 24.182], [5.59, 9.713, 24.55], [10.429, 4.174, 16.922], [1.574, 6.19, 21.022], [2.829, 0.965, 22.783], [1.914, 8.217, 18.892], [4.294, 7.964, 24.182], [0.475, 9.514, 16.559], [8.23, 10.328, 17.279], [0.219, 0.822, 20.45], [2.825, 4.469, 22.785], [0.346, 6.215, 24.546], [7.987, 9.944, 19.167], [0.3, 0.97, 22.587], [4.295, 0.963, 24.18], [6.615, 4.541, 18.774], [6.374, 2.734, 20.868], [8.077, 0.963, 22.793], [9.377, 10.077, 15.741], [3.148, 2.716, 24.596], [3.148, 6.218, 24.601], [9.76, 9.422, 19.965], [3.197, 10.435, 17.093], [3.69, 8.656, 13.765], [0.373, 2.569, 13.696], [1.549, 2.79, 16.845], [5.464, 0.254, 10.309], [1.466, 0.771, 16.56], [4.5, 6.468, 20.002], [1.117, 4.744, 13.191], [9.518, 2.285, 12.39], [8.298, 1.114, 10.437], [8.719, 8.185, 13.127], [3.007, 7.289, 16.361], [2.302, 2.83, 18.858], [5.495, 10.404, 15.011], [7.049, 5.623, 15.442]]}, "structure_after_r2SCAN": {"cell_angstrom": [10.5, 10.5, 30.0], "elements": "O Si Si O O Si Si O O Si O O O O O O Si Si O O O O O Si O O O O O Si O O Si Si Si O O O O O Si O Si O O Si O Si O O O O O O Si Si Si O Si O Si O O O O O Si Si Si O O O O O O O Hf O O Hf Hf O Hf O Hf O O Hf O O O Hf O O Hf O Hf O O Hf O O O O Hf O O O Hf Hf O O O Hf O Hf O Hf O O O Hf O Hf O Hf O O O Hf O O Hf O O Hf O Hf O O O Hf O O O O O Sc O Cs Sc O O O O Sc Cs Sc Cs Cs", "tags": "0111011010010010000011001111000001011000110100110100011000110100110110001221211212112121121222211112112222122112222121112112211212111221221121221111111111111111", "positions_angstrom": [[3.617, 1.126, 7.521], [0.703, 9.282, 10.756], [8.424, 1.303, 12.126], [6.911, 1.914, 12.514], [2.63, 7.328, 5.694], [7.069, 6.061, 11.897], [2.966, 2.785, 11.547], [6.095, 4.151, 5.931], [7.195, 7.145, 13.049], [1.507, 3.139, 6.317], [9.418, 0.23, 6.148], [2.607, 6.816, 12.116], [2.141, 4.634, 6.078], [0.182, 6.115, 6.14], [6.226, 3.048, 10.286], [10.441, 2.784, 5.984], [6.279, 2.517, 6.121], [1.749, 6.162, 6.47], [7.219, 9.412, 7.0], [8.988, 1.961, 8.071], [1.66, 9.321, 12.071], [9.996, 4.43, 14.927], [2.459, 2.173, 5.42], [8.832, 9.543, 7.1], [6.63, 4.568, 12.446], [4.189, 8.513, 11.073], [9.887, 8.226, 10.86], [2.649, 4.329, 11.1], [9.32, 8.074, 6.704], [2.61, 7.685, 8.79], [4.846, 8.746, 6.461], [6.202, 2.205, 7.72], [6.778, 5.261, 6.922], [0.333, 5.729, 14.354], [9.443, 6.507, 7.076], [0.292, 0.304, 10.227], [10.129, 6.896, 13.544], [1.699, 2.822, 7.912], [9.465, 6.393, 8.707], [7.808, 2.2, 5.67], [1.758, 5.5, 11.776], [5.878, 6.424, 10.853], [3.26, 8.761, 6.237], [0.551, 5.816, 10.744], [5.09, 1.649, 5.405], [9.194, 1.832, 6.446], [2.953, 1.857, 10.13], [3.042, 8.388, 12.365], [9.324, 9.931, 8.599], [8.442, 5.998, 11.034], [3.969, 6.852, 9.103], [2.619, 8.9, 7.715], [6.53, 4.688, 8.421], [1.659, 8.368, 9.84], [6.065, 3.154, 11.896], [3.077, 2.262, 8.548], [6.088, 8.315, 7.367], [6.265, 6.781, 6.877], [9.735, 6.633, 10.312], [1.993, 2.24, 12.657], [3.602, 1.123, 5.89], [4.507, 2.818, 12.16], [8.343, 5.433, 6.577], [1.749, 6.509, 8.078], [8.528, 10.304, 12.649], [8.755, 8.917, 15.089], [5.746, 3.326, 8.798], [9.448, 0.856, 9.338], [5.038, 7.526, 10.102], [5.972, 8.356, 9.0], [3.092, 10.142, 5.387], [4.138, 3.494, 8.648], [4.242, 4.625, 19.554], [0.702, 8.776, 22.756], [0.751, 10.527, 24.71], [7.635, 8.725, 19.186], [2.117, 10.525, 23.235], [3.975, 2.053, 19.948], [6.953, 1.813, 19.019], [7.365, 3.518, 23.254], [1.092, 8.735, 20.558], [5.954, 1.773, 22.765], [8.161, 3.546, 19.203], [1.565, 3.513, 20.937], [9.957, 5.269, 24.346], [1.602, 1.586, 18.898], [8.809, 10.523, 24.776], [8.52, 6.788, 19.242], [1.161, 6.091, 15.676], [8.477, 5.268, 22.967], [7.306, 6.956, 21.142], [7.365, 7.019, 23.254], [3.552, 10.523, 24.77], [8.811, 7.022, 24.776], [2.116, 3.524, 23.233], [7.224, 10.604, 21.129], [6.145, 8.663, 20.639], [1.345, 5.159, 18.794], [9.306, 2.075, 20.054], [7.369, 10.52, 23.249], [2.035, 10.599, 21.137], [5.034, 10.225, 19.957], [5.995, 3.518, 24.726], [5.95, 5.268, 22.767], [2.115, 7.025, 23.235], [3.231, 8.775, 22.951], [0.248, 1.488, 15.206], [8.48, 8.77, 22.962], [9.955, 8.771, 24.345], [5.679, 5.443, 20.512], [9.412, 6.328, 17.583], [5.951, 8.764, 22.767], [8.81, 3.518, 24.779], [9.958, 1.772, 24.344], [5.996, 7.017, 24.726], [3.26, 10.725, 19.16], [0.7, 5.274, 22.754], [5.781, 1.69, 20.622], [9.207, 3.599, 17.564], [10.197, 7.333, 20.16], [0.753, 3.524, 24.711], [0.672, 5.481, 20.625], [9.286, 4.951, 20.181], [4.698, 5.272, 24.348], [5.995, 10.521, 24.717], [10.76, 4.798, 17.066], [1.964, 6.971, 21.189], [3.234, 1.773, 22.949], [2.352, 8.959, 19.118], [4.699, 8.771, 24.348], [0.816, 10.012, 16.876], [8.544, 10.884, 17.39], [0.625, 1.595, 20.638], [3.23, 5.277, 22.952], [0.751, 7.022, 24.712], [8.396, 10.72, 19.33], [0.705, 1.778, 22.754], [4.7, 1.771, 24.346], [6.999, 5.326, 18.934], [6.78, 3.525, 21.029], [8.482, 1.771, 22.959], [9.727, 10.393, 15.951], [3.553, 3.524, 24.762], [3.553, 7.026, 24.767], [10.161, 10.213, 20.161], [3.498, 11.095, 17.239], [3.724, 8.769, 13.703], [0.415, 2.829, 13.773], [1.836, 3.39, 16.998], [5.582, 0.272, 10.374], [1.718, 1.366, 16.793], [4.904, 7.264, 20.211], [1.223, 4.884, 13.194], [9.484, 2.383, 12.577], [8.388, 1.268, 10.457], [8.805, 8.354, 13.284], [3.066, 7.9, 16.556], [2.708, 3.558, 19.011], [5.668, 10.472, 15.076], [7.23, 5.449, 15.683]]}, "run_times": ["melt and quench of 2 cells with the learned potential PET-MAD, 64 runs (160 atoms): 2,066 to 4,854 s each on 4 vCPUs (AMD EPYC, Intel Xeon).", "r²SCAN relaxation, 127 runs (160 atoms): 124 to 1,353 s each on 16 vCPUs (AMD EPYC, Intel Xeon).", "HSE06 single point, 4 runs (160 atoms): 469 to 1,361 s each on 16 vCPUs (AMD EPYC, Intel Xeon)."]}